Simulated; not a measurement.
{"formula": "Co2CuSi2", "space_group": "P4/mbm", "property": "optical response and colour of a metal", "method": {"name": "r²SCAN", "program": "dft", "known_error": "In our tests on 21 metals, its reflectance near 633 nm missed the measured one by 4 percentage points in the median, but by 19 to 28 in copper, TiN and AuAl₂, and in an earlier test by 38 in VN."}, "notes": ["The spectrum is that of independent particles, without local fields or spin–orbit coupling. The free electrons' damping isn't calculated, but taken as 0.1 eV. The transitions between bands are smeared by 0.1 eV, and their lifetimes, which would smooth peaks and dips, are left out.", "A reflectance is a flat surface's at normal incidence, and the colour is that of its mirror reflection in daylight. They and ε are means over polarisations. The film is free-standing and has that mean ε, and the sunlight is AM1.5G. The sphere is far smaller than the wavelength, and a value for a range is a mean over photon energy.", "r²SCAN puts the filled d bands of Cu too high, so any transitions from them begin too low, in a true metal by some tenths of an eV. These are the figures of the magnetic order that is given, and can change much with that order. The plasma energy and colour can be far off if the moments are false.", "The lowest plasmon is taken as the first energy at which ε₁ rises through zero with an ε₂ under 2, or under 5 if that zero is sharp. The strongest peak of energy loss can lie far higher. Over 8 eV ε₁ often grazes zero, so the plasmon can be many eV wide, and another zero could have counted. Its energy hasn't been tested against measurement.", "The remaining notes are on the crystal's structure and ground state.", "r²SCAN puts the magnetic metals Cr, Fe and Co too low in energy beside many of their compounds, so one that has been made can seem unstable, most of all where that element is among its competing phases."], "caution": "The crystal's structure or ground state is in some doubt; see the notes after the results.", "structure": {"cell": {"a": 6.545, "c": 2.574}, "sites": [["Co", "4g", 0.1464, 0.6464, 0], ["Cu", "2b", 0, 0, 0.5], ["Si", "4h", 0.3518, 0.8518, 0.5]], "relaxed_in": "r²SCAN", "starting_structure": "a calculated one from the Alexandria database"}, "values": {"unscreened_plasma_energy_of_free_electrons_eV": 3.52, "least_unscreened_plasma_energy_over_polarisations_eV": 3.42, "polarisation_of_plasmon_and_onset": "none, as they are those of the mean ε", "lowest_plasmon_eV": 20.83, "interband_onset_eV": null, "reflectance_percent": {"450 nm": 43, "550 nm": 47, "633 nm": 47, "650 nm": 47}, "permittivity_at_633_nm": {"ε1": 5.9, "ε2": 17}, "interband_ε2": {"0.5 eV": 56, "0.75 eV": 31, "1 eV": 23, "1.25 eV": 19, "1.5 eV": 16, "2 eV": 17, "3 eV": 11, "5 eV": 8.4}, "colour_CIELAB": {"L*": 74, "a*": -1, "b*": 4, "C*": 4}, "sunlight_absorbed_by_an_opaque_piece_percent": 50, "daylight_through_a_10_nm_film_percent": 29, "width_of_hyperbolic_range_eV": 0.0, "absorption_of_a_small_sphere_in_water_um2_per_um3": {"400 to 700 nm": 15, "700 to 1350 nm": 6.0}, "mean_interband_ε2_from_800_to_2500_nm": 26}, "ground_state": {"method": "r²SCAN", "program": "dft", "energy_above_hull_meV_per_atom": 91, "magnetic_order": "antiferromagnetic", "kind_of_order_is_decided_in_this_method": false}, "notes_on_the_results": {"notes": ["The free electrons' plasma energy is 3.52 eV (3.4 across c and 3.7 along c). The mean ε₁ first rises through zero at 1.19 eV, but with an ε₂ of 20 that is too damped to count as a plasmon. The lowest zero that is sharp, or has little loss, is the plasmon at 20.83 eV.", "Up to 8 eV, the mean ε₂ of the transitions between bands has a local peak of 14 at 6.8 eV. It is already over 1 at 0.3 eV, the lowest energy that is looked at, so no onset is given. A clear window, in which it stays under 1 just above the plasmon, is looked for only where the plasmon lies under 5 eV.", "At 633 nm, depending on the polarisation, it reflects 51% across c and 41% along c, a contrast of 10 points.", "The absorption of a small sphere of it in water has no strong, clear peak between 0.5 and 5 eV, but rises to 31 μm² per μm³ by 5 eV. The sphere's plasmon needs ε₁ near −3.5 and a small ε₂.", "From 0.94 eV to 1.65 eV, ε₁ is negative for one polarisation and positive for another, and that is the widest of several such stretches. But to count as hyperbolic it has to be larger in size than ε₂ in both, and no such range is 0.05 eV wide. Within that stretch it comes nearest at 1.52 eV, where ε is −3.6 + 21i across c and 11 + 5.6i along c.", "The remaining notes are on the crystal's structure and ground state.", "The magnetic order is undecided, since the lowest states are too close to rank with confidence. DFT often gives a metal weak moments that the real one lacks, so this one's may not be real."]}, "run_times": {"this_property": ["r²SCAN single point with independent-particle optics (10 atoms, 792 k-points, 396-point k-mesh for the optics, 120 bands, k·p interpolation between the k-points, spin-polarised): 41 s on 16 vCPUs (AMD EPYC)."]}}